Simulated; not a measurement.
{"formula": "FePS", "space_group": "P2_1/c", "property": "point defect", "of": {"defect": "N on S's site"}, "method": {"name": "HSE06 supercell at one k-point, with the atoms held where r²SCAN left them after a search in PBEsol, and corrected for its size", "program": "VASP 6.6.1, with our DFT code for the band gap and the permittivities, and pydefect 0.10.1 for the correction", "known_error": "Only two deep acceptors' levels were checked, which were 0.06 and 0.13 eV deeper than measured."}, "notes": ["Charges from +3 to −1 were calculated, in a supercell of 72 atoms whose images lie 10.5 Å apart. There, at one mean-value k-point, away from Γ, VASP relaxed 19 defect structures with PBEsol, and then, with r²SCAN, the best at each charge that the defect held. A relaxation stops, often at its first step in the second functional, once it is predicted to gain under 4 meV more in the first or 8 meV in the second, and that gain is counted. One that runs out of steps may have up to 50 meV left. The size correction (after Kumagai and Oba) uses a static permittivity of 27 to 31 by axis.", "Each charge's spin was chosen at a k-point that splits degenerate levels, and in PBEsol unless another came close there, so a higher one may be the true one. Only the nearest neighbours are listed, so longer bonds may be left out.", "HSE06 may make the gap of a non-magnetic compound of Fe far too wide, as it does pyrite's by over 1 eV, so levels may lie nearer one edge or both than is given."], "caution": "Some of these results are doubtful; see the notes after them.", "structure": {"cell": {"a": 5.5, "b": 5.489, "c": 5.544, "beta": 111.11}, "sites": [["Fe", "4e", 0.2235, 0.0008, 0.2075], ["P", "4e", 0.3524, 0.6264, 0.1266], ["S", "4e", 0.1596, 0.1255, 0.8162]], "relaxed_in": "r²SCAN", "starting_structure": "a calculated one from the Materials Project"}, "values": {"host_band_gap_eV": 1.2}, "ground_state": {"method": "r²SCAN", "program": "our DFT code", "energy_above_hull_meV_per_atom": 37, "magnetic_order": "none"}, "notes_on_the_results": {"notes": ["VASP then ran HSE06 on five of the defect's structures and on the perfect cell, with the atoms held. Those are the states that were stable in r²SCAN or might become so, and the hybrid hasn't tested any other charge. The valence-band top is the perfect cell's highest level, moved by r²SCAN's step from its k-point to the true top, and the gap of 1.2 eV is HSE06's by our DFT code.", "A charge of +3 isn't counted, since its last carriers may belong to the host, and stay near the defect only in so small a cell. But it may be a real state of the defect.", "As the Fermi level rises through the gap, the defect's charge seems to go from +3 to +1, then 0. (+3/+1) isn't settled, and came out 0.71 eV above the valence-band top and 0.48 eV below the conduction-band bottom. It takes more than one electron at once, but there the charge +2 lies 0.04 eV higher, so near that a negative U isn't shown. (+1/0) isn't settled: at a charge of 0, a further electron may well be held like the one before it, but this method can't show by how much. It isn't known whether the defect can turn negative.", "Counting from the valence-band top, the study from r²SCAN's energies, in the same gap, has (+2/+1) at 0.48 eV; (+1/0) at 0.78 eV; (0/−1) at 0.81 eV.", "At a charge of +1, with two unpaired electrons, it has 1 P at 1.74 Å and 3 Fe at 1.99 to 2.28 Å, where S had 3 Fe at 2.19 Å and 1 P at 2.22 Å. At a charge of +3, with two unpaired electrons, it has 1 P at 1.71 Å and 3 Fe at 2.01 to 2.22 Å, where S had 3 Fe at 2.19 Å and 1 P at 2.22 Å.", "At a charge of +2, HSE06 leaves a force of 2.2 eV/Å, net of any in the perfect cell, on an atom of a localised state that misses being stable by 0.04 eV, so that state might gain up to some tenths of an eV by relaxing. At a charge of +1 a carrier has a wide orbital, which in so small a cell gains up to 0.14 eV too much by exchange with itself, so it may be bound that much less.", "At a charge of +3 and +1 the host's own atoms have taken moments in the hybrid, which the runs without spin lack. That can make it far too stable, so these levels and energies can't be trusted.", "These further numbers aren't settled. By HSE06's own states, at +3, +2, +1, 0 and −1, (+1/0) lies 0.33 eV inside the conduction band. The energy of so spread an electron depends on the cell. At its one k-point, the perfect crystal's lowest empty level lies 0.31 eV above the conduction-band bottom, and the electron gains up to 0.14 eV by exchange with itself.", "In r²SCAN another spin lay about as low at a charge of +2. The hybrid wasn't run with that spin, so such a charge may be more stable than it seems here.", "The remaining notes are on the crystal's structure and ground state.", "The crystal lies 37 meV per atom above another structure of this formula, one from our own calculations in space group P2_1/c too but with its atoms arranged differently.", "At its size, the gap in r²SCAN is typically 20 to 40% too narrow, by our tests, and can be under half the real one."]}, "run_times": {"this_property": ["Our DFT code, r²SCAN single point (12 atoms, 72 k-points): 7 s on 4 vCPUs (AMD EPYC).", "Our DFT code, HSE06 single point with band energies (12 atoms, 96 k-points, bands at 4 k-points): 2.2 min on 16 vCPUs (AMD EPYC).", "Our DFT code, r²SCAN single point with band energies (12 atoms, 144 k-points, bands at 4 k-points): 12 s on 4 vCPUs (AMD EPYC).", "Our DFT code, r²SCAN DFPT Γ-point phonons, permittivity and Born charges with their ground state (12 atoms, 150 k-points, further k-points of its own for the field's response): 37 s on 16 vCPUs (AMD EPYC).", "pydefect, finite-size charge corrections, 27 runs: 1 to 3 s each on 4 vCPUs (AMD EPYC), summing to 55 s.", "Its runs, timed or not, include those on the perfect crystal, and the semilocal search for the defect's structures."]}}